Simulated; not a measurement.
{"property": "migration barrier of a dopant or an impurity", "host": "GaSb", "host_structure": "zinc-blende", "guest": "Be", "defect": "interstitial Be", "charge": 2, "unpaired_electrons": 0, "choice_of_charge": "Only this charge was tried. It needn't be the stable one at a given Fermi level.", "definition": "The highest point of the lowest path that was found on which the guest can travel without end in at least one direction, counted from the defect's lowest form (a form is a relaxed local minimum), at a fixed charge and spin. As for diffusion in equilibrium, the path needn't pass through that form, though a guest that starts there has to get out of it first. The guest may take a host atom's site while that atom stays beside it (within 3.3 Å for the lowest form, unless the path has a lower one, and about 4.7 Å on the way, or 0.3 Å more in the larger cell). It leaves out the energy to form the defect, and any trapping at others.", "method": "Plane-wave PAW DFT in our DFT code, on the host's r²SCAN lattice, with the supercell fixed and all atoms free. Forms were relaxed from many starts and joined by climbing-image elastic bands, in r²SCAN at 420 eV, in 64 sites with 2×2×2 k-points. The search then went on from its low forms and hops in 128 sites with one mean-value k-point. In all it took 72 relaxations and 31 bands in r²SCAN. r²SCAN's barrier is from single points on the deciding structures, at 520 eV with 2×2×2 k-points. HSE06's adds to each of those the change from r²SCAN to HSE06 in the 64-site cell, where both relaxed the forms and the bands. HSE06 had no search of its own. The barrier has no spin polarisation. Single points at 420 eV, with the searches' k-points, then tested the lowest form and the highest saddle against r²SCAN's triplet and, if that lay under 2.5 eV above, against a start with opposite spins. Warnings about magnetism can come from those. A charged cell has a uniform background, and no correction, which would nearly cancel in a barrier. There is no zero-point, thermal, spin–orbit or added dispersion term.", "known_errors": "Against measured barriers of interstitials, r²SCAN missed 13 in covalent semiconductors, mostly silicon, by 0.11 eV on average (at worst 0.75 too low); 5 of H, Li and He in TiO₂, SnO₂ and In₂O₃ by 0.42 eV on average (at worst 1.15 too low); and 10 loosely measured ones, most in nitrides, by 0.43 eV on average (at worst 1.15 too low). HSE06 did about as well. None was of a halogen or in HfO₂, ZrO₂ or Al₂O₃, and a measured barrier can include trapping or be along a harder direction. The search can miss a lower form or path. A second one, with other random starts and twice the effort, moved 3 of 97 barriers by over 0.1 eV. VASP, on the same structures, came within 0.02 eV of 18 r²SCAN barriers of closed-shell defects in hosts with a gap, on average, and 0.11 at worst.", "doubts": ["Some of these results are doubtful; see the notes after them."], "migration_barrier_eV": {"r2SCAN": 0.36, "HSE06": 0.35}, "r2SCAN_barrier_is_for_travel": "in all three dimensions", "directions": {"about": "These are r²SCAN's as relaxed, and those by extent count from form A. Directions and planes are in the conventional cell, and stand for their equivalents, which together may span more dimensions than one path does. All but the lowest had a lighter search, and so are upper bounds.", "r2SCAN_barriers_by_extent_of_travel_eV": {"in all three dimensions": 0.33}, "if_it_never_rests_on_a_host_site": {"r2SCAN_barrier_eV": 0.33, "from_a_form_whose_r2SCAN_energy_is_eV": 0.0, "which_is": "Be between the sites. Nearest to the guest are 3 Sb at 2.51 to 2.53 Å and 3 Ga at 2.68 to 2.71 Å."}}, "path": {"about": "Structures and energies here are r²SCAN's as relaxed, before the final single points, and energies count from form A. A letter stands for all of a form's copies by symmetry, and a hop may be taken either way. Up to five of the lowest forms are listed, with those on the path. Other atoms than those named may lie well off their sites.", "forms": {"A": {"r2SCAN_energy_eV": 0.0, "is": "Be between the sites. Nearest to the guest are 3 Sb at 2.51 to 2.53 Å and 3 Ga at 2.68 to 2.71 Å."}, "B": {"r2SCAN_energy_eV": -0.02, "is": "Be on a site of Ga, with a displaced Ga atom 2.6 Å from it. Nearest to the guest are 4 Sb at 2.45 to 2.58 Å and 1 Ga at 2.56 Å."}, "C": {"r2SCAN_energy_eV": 0.08, "is": "Be between the sites. Nearest to the guest are 4 Sb at 2.57 to 2.71 Å and 5 Ga at 2.97 to 3.14 Å."}, "D": {"r2SCAN_energy_eV": 0.31, "is": "Be between the sites. Nearest to the guest are 1 Ga at 2.26 Å and 3 Sb at 2.57 to 2.62 Å."}, "E": {"r2SCAN_energy_eV": 0.39, "is": "Be on a site of Ga, with a displaced Ga atom 3.0 Å from it. Nearest to the guest are 4 Sb at 2.47 to 2.59 Å and 1 Ga at 3.01 Å."}}, "hops": [{"hop": 1, "between": ["A", "D"], "largest_moves": "Be by 1.4 Å", "r2SCAN_energies_along_it_eV": [0.01, 0.08, 0.24, 0.33, 0.32], "is_the_highest": true}, {"hop": 2, "between": ["A", "C"], "largest_moves": "Be by 1.0 Å", "r2SCAN_energies_along_it_eV": [0.01, 0.02, 0.07, 0.09, 0.1]}], "a_sequence_of_hops_that_repeats": [1, 1, 2, 2], "at_the_highest_saddle": "Nearest to the guest are 1 Ga at 2.31 Å, 2 Sb at 2.55 to 2.57 Å and 2 Ga at 2.79 to 2.89 Å.", "r2SCAN_top_of_the_lowest_path_found_that_passes_through_B_as_relaxed_eV": 0.81}, "r2SCAN_as_relaxed_by_sites_in_the_supercell_eV": {"64": 0.35, "128": 0.35, "64, for the larger cell's form and saddle": -0.05}, "structures": {"about": "The cells are the host's r²SCAN ones. The atoms are those within 4.5 Å of the guest, in Å from it, as r²SCAN relaxed them. The saddle needn't lie beside the lowest form.", "space_group": "F-43m (216)", "conventional_cell_ang": [[6.132, 0.0, 0.0], [0.0, 6.132, 0.0], [0.0, 0.0, 6.132]], "supercell_ang": [[0.0, 12.265, 12.265], [12.265, 0.0, 12.265], [12.265, 12.265, 0.0]], "lowest_form": ["Be 0.00 0.00 0.00", "Sb 2.19 -0.87 -0.87", "Sb -0.90 -0.87 2.21", "Sb -0.90 2.21 -0.87", "Ga 0.63 -2.53 0.65", "Ga 0.63 0.65 -2.53", "Ga -2.55 0.65 0.65", "Sb 2.20 2.22 2.22", "Ga 3.73 0.70 0.70", "Ga 0.67 0.69 3.75", "Ga 0.67 3.75 0.69", "Sb -0.94 -0.90 -3.98", "Sb -0.94 -3.98 -0.90", "Sb -4.00 -0.90 -0.90", "Ga -2.46 -2.43 -2.43"], "highest_saddle": ["Be 0.00 0.00 0.00", "Ga -1.13 -1.18 -1.64", "Sb -2.50 0.50 0.09", "Sb 0.55 -2.50 0.12", "Ga -0.85 2.09 1.63", "Ga 2.17 -0.91 1.67", "Sb 0.58 0.55 -2.84", "Ga 2.18 2.14 -1.35", "Sb 0.61 0.55 3.23", "Sb 0.62 3.68 0.12", "Sb 3.72 0.57 0.13", "Ga -4.03 -1.03 1.71"]}, "notes_on_the_results": {"doubts": ["r²SCAN's barrier changed by +0.40 eV from the smaller supercell to the larger, so it may not be converged in the cell's size."]}, "warnings_in_any_run_including_those_set_aside": {"cutoff_below_recommended": "The cutoff of 420 eV is below the recommended 500 eV.", "neb_end_point": "The last end point has a residual force of 0.126 eV/Å, so the barrier from this end point is underestimated.", "barrier_in_doubt": "The path is highest at an end point, so it has no barrier, to the accuracy of force_tolerance.", "excitonic_instability": "This calculation may have missed a lower-energy state that has a band gap or unpaired electrons.", "gap_may_close": "The band gap may be spurious or overestimated because this calculation uses exact exchange with too few k-points.", "lost_moment": "An atom or the cell lost its initial magnetic moment."}, "run_times": ["a first look at one charge, with several r²SCAN relaxations side by side, in our DFT code (65 atoms): 858 s on 16 vCPUs (AMD EPYC).", "a stretch of the search, which is many r²SCAN relaxations and elastic bands, in our DFT code, 4 runs (65 to 129 atoms): 1,980 to 6,365 s each on 16 vCPUs (AMD EPYC).", "r²SCAN single point, in our DFT code, 2 runs (65 atoms): 85 to 108 s each on 16 vCPUs (AMD EPYC).", "r²SCAN single point, at the higher cutoff and on the finer mesh, in our DFT code, 4 runs (129 atoms): 188 to 290 s each on 16 vCPUs (AMD EPYC).", "relaxations in r²SCAN and then in HSE06, in our DFT code, 3 runs (65 atoms): 407 to 462 s each on 16 vCPUs (AMD EPYC).", "elastic bands in r²SCAN and then in HSE06, with their ends' relaxations, in our DFT code (65 atoms): 839 s on 32 vCPUs (AMD EPYC).", "HSE06 single point, in our DFT code (65 atoms): 371 s on 16 vCPUs (AMD EPYC).", "r²SCAN single points that test a closed shell against spin-polarised states, in our DFT code (129 atoms): 579 s on 16 vCPUs (AMD EPYC).", "r²SCAN and HSE06 single points that test a closed shell against spin-polarised states, in our DFT code, 2 runs (65 atoms): 2,093 to 2,138 s each on 16 vCPUs (AMD EPYC)."]}